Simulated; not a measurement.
{"formula": "Sn5O6", "space_group": "P2_1/c", "property": "orbital make-up of the electronic states", "method": {"name": "r²SCAN+rVV10, with Löwdin's projections of the states", "program": "our DFT code", "known_error": "In our tests on 61 crystals, our DFT code and VASP agreed within 0.05 eV on a centre and 1 point on a share nine times in ten, but another choice of orbitals often changes a share by 10 to 60% of itself, and typically moves a centre by 0.1 eV, or by 0.3 for an early metal's d and 0.7 for a metal's p."}, "notes": ["Our DFT code projects the states on free atoms' orbitals, made orthogonal by Löwdin's method, and our own script averages over energy, so counts and shares are approximate.", "A shell's centre is the mean energy of the middle 80% of its filled states, over all its element's atoms, and its marks are the means around their 10% and 90% points. Its count includes its share of the bonds, so a formally empty shell has one too.", "What a shell has below the lowest energy that is counted, as in the 2s bands of N, O and F, is left out, so its count can be short.", "Energies are from the valence-band top, and states are counted down to −12 eV, or −17 for Sn 5s. A shell may have gaps between its marks, so its centre is a mean and needn't be a level. Weight in a distant band can pull a mark far out, and the centre too.", "The shares of the highest filled and the lowest empty state are means over any states that are degenerate with them. Those within 0.3 eV can differ, since a flatter band nearby can outweigh that state.", "The rest of the states lies in shells that aren't named, such as most elements' outer s, or in no orbital, as between the atoms.", "These states are calculated without spin–orbit coupling, which would split Sn 5p.", "The remaining notes are on the crystal's structure and ground state.", "The gap in r²SCAN+rVV10 is typically 20 to 30% too narrow, by our tests."], "values": {"filled_shells": {"Sn 5s": {"electrons_per_atom": 1.3, "centre_eV": -5.05, "lower_mark_eV": -8.4, "upper_mark_eV": -0.7}, "Sn 5p": {"electrons_per_atom": 1.2, "centre_eV": -3.66, "lower_mark_eV": -6.3, "upper_mark_eV": -1.0}, "O 2p": {"electrons_per_atom": 5.0, "centre_eV": -3.91, "lower_mark_eV": -7.3, "upper_mark_eV": -2.0}}, "shares_within_0.3_eV_of_the_valence_band_top_percent": {"Sn 5s": 41, "O 2p": 33, "Sn 5p": 24, "the rest": 2}, "shares_within_0.3_eV_of_the_conduction_band_bottom_percent": {"Sn 5p": 73, "O 2p": 10, "Sn 5s": 4, "the rest": 13}, "shares_of_the_highest_filled_state_percent": {"Sn 5s": 44, "O 2p": 35, "Sn 5p": 19, "the rest": 2}, "shares_of_the_lowest_empty_state_percent": {"Sn 5p": 75, "O 2p": 9, "Sn 5s": 2, "the rest": 14}}, "structure": {"cell": {"a": 13.536, "b": 4.845, "c": 5.771, "beta": 91.93}, "sites": [["Sn", "2a", 0, 0, 0], ["Sn", "4e", 0.1954, 0.0015, 0.345], ["Sn", "4e", 0.4009, -0.0014, 0.8217], ["O", "4e", 0.0578, 0.1981, 0.2908], ["O", "4e", 0.1386, 0.6808, 0.5363], ["O", "4e", 0.4573, 0.1853, 0.1266]], "relaxed_in": "r²SCAN+rVV10", "starting_structure": "a calculated one from the Materials Project"}, "ground_state": {"method": "r²SCAN+rVV10", "program": "our DFT code", "energy_above_hull_meV_per_atom": 38, "magnetic_order": "none"}, "run_times": {"this_property": ["Our DFT code, r²SCAN+rVV10 single point with density of states (22 atoms, 75 k-points, 480-point k-mesh for the density of states): 41 s on 16 vCPUs (AMD EPYC)."]}}